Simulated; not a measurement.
{"molecule": "Co(SiCl3)(CO)2", "what": "The cross section and rate for the ionisation of dicarbonyl(trichlorosilyl)cobalt by electrons, with its polarisability, in the gas", "formula": "C2Cl3CoO2Si", "ligands": {"SiCl3": "trichlorosilyl", "CO": "carbonyl"}, "about": "Each species is calculated as one molecule in vacuum, in its lowest form found. Molecules are chosen to fill series, and some have never been made.", "series": ["The ions of Co(CO)2X, in the gas", "The ions of Co(SiCl3)(CO)ₙ, in the gas"], "method": {"structure": "The lowest form found of the neutral, a triplet, from starts that the learned potential OrbMol-v2 proposed. It was relaxed in ωB97X-D3(BJ), in PySCF.", "cross_section": "The binary-encounter-Bethe (BEB) model of Kim and Rudd (Phys. Rev. A 50, 3954), a formula with no fitted constant, on the binding and kinetic energies of Hartree–Fock orbitals from PySCF 2.15.1. Those are in def2-TZVP. The level with the largest share (90%) of the orbital that ωB97X-D3(BJ)'s ion lacks is moved to ωB97M-V's vertical ionisation energy, as is any that lies above that, and the others keep Hartree–Fock's energies, which are often too deep. The rates depend strongly on those levels, so they're rougher than the peak. It's the total over all the ions that a collision gives, but leaves out excitation followed by autoionisation. Orbitals of like energies are listed together. Atoms beyond Ne have that basis uncontracted, and SBKJC core potentials, after Huo and Kim (Chem. Phys. Lett. 319, 576). Ionisation from those cores is left out.", "on_G₀W₀'s_levels": "The same sum, on ωB97X-D3(BJ)'s orbitals in that basis, with their binding energies from PySCF's G₀W₀ (density-fitted, by analytic continuation), and with no level moved. Each estimates a band of the photoelectron spectrum, without spin–orbit coupling, though beyond about 20 eV a real band often breaks up into satellites. Levels that DFT puts deeper than 40 eV only keep DFT's energies, and are marked so. A level's make-up is Löwdin's, in the free atoms' orbitals. Each spin has levels of its own, which only roughly stand for the ion's multiplets.", "dipole_and_polarisability": "ωB97M-V without its VV10 term, in PySCF, with all electrons in x2c-TZVPPall and diffuse functions. The polarisability is the electronic part alone, from the dipole in small static fields."}, "checks_against_measurements": ["On 1 measured peak cross section of a transition metal's compound, BEB on Hartree–Fock's levels is off by 0.30 Å² (2.0%), but that is too few to judge. BEB on G₀W₀'s levels is off by 9.7%.", "The rates, and the cross sections away from the peak, aren't checked.", "On 23 measured first photoelectron bands of transition metals' compounds (mostly closed shells), G₀W₀ is off by a mean of 0.25 eV (2.6%) and at most 0.7 eV, which passes the limit of 5% that was set beforehand. Their deeper levels aren't checked.", "On 16 measured polarisabilities (of hydrides, halides, three metallocenes and OsO4), ωB97M-V is off by a mean of 0.31 Å³ (3.6%), which passes the limit of 6% that was set beforehand, as do its trends. It had no case like this one, so this counts as unchecked."], "doubts": ["Some of these results are doubtful; see the notes after them."], "vertical_ionisation_energy_eV": {"ωB97M-V": 8.28, "PBE0-D3(BJ)": 8.31, "r²SCAN-D4": 8.32, "B2GP-PLYP-D3(BJ)": 8.38}, "Hartree–Fock_orbitals_[binding_eV,kinetic_eV,electrons]": [[8.8, 28.7, 1, "moved to the ionisation energy"], [9.2, 36.4, 1], [10.5, 127.6, 1], [11.9, 25.8, 1], [11.9, 41.2, 1], [12.1, 73.2, 1], [12.2, 28.5, 2], [12.2, 102.5, 1], [12.4, 56.8, 1], [12.6, 102.4, 1], [12.9, 37.0, 1], [13.0, 31.6, 1], [13.2, 41.3, 1], [13.3, 66.8, 1], [13.6, 65.7, 1], [14.0, 22.2, 1], [14.2, 71.1, 1], [14.5, 70.9, 1], [14.8, 23.9, 1], [14.8, 82.9, 1], [15.1, 30.7, 1], [15.3, 175.6, 2], [15.7, 139.8, 1], [16.4, 162.6, 1], [17.7, 48.5, 1], [18.2, 54.9, 3], [18.3, 28.2, 2], [18.7, 56.7, 2], [18.8, 52.5, 3], [19.4, 43.3, 1], [19.4, 102.7, 1], [19.8, 81.9, 1], [22.8, 71.1, 2], [23.3, 69.8, 2], [29.3, 14.8, 4], [30.4, 12.5, 2], [42.4, 78.4, 4], [76.6, 113.3, 3], [84.0, 115.3, 3], [120.2, 59.9, 1], [126.5, 60.6, 1], [310.6, 436.2, 4], [563.4, 794.4, 4]], "BEB_cross_section_Å²": {"10 eV": 0.255, "12 eV": 0.665, "15 eV": 2.26, "20 eV": 5.73, "30 eV": 11.5, "50 eV": 16.9, "70 eV": 18.5, "100 eV": 18.6, "200 eV": 15.6, "500 eV": 9.64, "1000 eV": 5.99}, "its_peak": {"eV": 86, "Å²": 18.7}, "BEB_rate_coefficient_for_Maxwellian_electrons_m³_per_s": {"kT = 2 eV": {"value": 4.4e-16, "with_the_methods'_highest_and_lowest_ionisation_energies": [4.3e-16, 4.4e-16]}, "kT = 3 eV": {"value": 3.3e-15, "with_the_methods'_highest_and_lowest_ionisation_energies": [3.3e-15, 3.3e-15]}, "kT = 5 eV": {"value": 2.2e-14, "with_the_methods'_highest_and_lowest_ionisation_energies": [2.1e-14, 2.2e-14]}, "kT = 10 eV": {"value": 1.2e-13, "with_the_methods'_highest_and_lowest_ionisation_energies": [1.2e-13, 1.2e-13]}}, "on_G₀W₀'s_levels": {"G₀W₀_levels_[binding_eV,kinetic_eV,electrons,make-up]": [[8.4, 42.8, 1, "31% Cl 3p, 23% Si 3p"], [8.9, 41.8, 1, "34% Cl 3p, 22% Si 3p"], [9.0, 176.8, 1, "84% Co 3d"], [9.3, 162.2, 2, "78% Co 3d"], [10.5, 99.6, 1, "52% Cl 3p, 33% Co 3d"], [10.7, 96.5, 1, "56% Cl 3p, 34% Co 3d"], [10.8, 124.5, 1, "51% Co 3d, 38% Cl 3p"], [10.9, 146.7, 2, "66% Co 3d, 28% Cl 3p"], [11.1, 48.3, 1, "85% Cl 3p"], [11.1, 84.0, 1, "64% Cl 3p, 30% Co 3d"], [11.2, 34.1, 1, "94% Cl 3p"], [11.5, 33.0, 1, "92% Cl 3p"], [11.6, 25.9, 1, "96% Cl 3p"], [11.6, 95.4, 1, "57% Cl 3p, 39% Co 3d"], [12.1, 68.1, 1, "71% Cl 3p, 26% Co 3d"], [12.2, 28.8, 1, "94% Cl 3p"], [12.2, 88.6, 1, "46% Cl 3p, 36% Co 3d"], [12.3, 25.4, 1, "94% Cl 3p"], [13.0, 22.4, 1, "74% Cl 3p"], [13.1, 52.3, 1, "67% Cl 3p"], [13.9, 23.3, 1, "78% Cl 3p"], [13.9, 27.0, 2, "74% Cl 3p"], [14.0, 39.8, 1, "67% Cl 3p"], [15.7, 55.7, 1, "38% C 2s, 28% C 2p"], [16.0, 83.3, 1, "27% Co 3d, 25% C 2s"], [16.8, 41.7, 1, "21% O 2p, 21% Cl 3p"], [16.8, 47.9, 2, "44% O 2p, 24% C 2p"], [16.9, 54.7, 3, "64% O 2p, 28% C 2p"], [17.1, 28.9, 1, "30% Cl 3p, 20% Si 3s"], [17.2, 37.9, 1, "23% Cl 3p"], [17.3, 54.5, 4, "65% O 2p, 29% C 2p"], [20.1, 69.3, 4, "50% O 2p, 21% C 2s"], [24.7, 14.9, 4, "87% Cl 3s"], [25.6, 12.4, 2, "76% Cl 3s"], [36.3, 79.6, 4, "57% O 2s"], [67.9, 113.7, 3, "99% Co 3p", "DFT's"], [70.7, 114.8, 3, "99% Co 3p", "DFT's"], [106.0, 59.9, 1, "97% Co 3s", "DFT's"], [108.7, 60.3, 1, "97% Co 3s", "DFT's"], [284.0, 435.4, 4, "99% C 1s", "DFT's"], [526.5, 793.7, 4, "100% O 1s", "DFT's"]], "BEB_cross_section_Å²": {"10 eV": 0.271, "12 eV": 1.02, "15 eV": 3.32, "20 eV": 7.67, "30 eV": 14.4, "50 eV": 20.4, "70 eV": 22.0, "100 eV": 22.0, "200 eV": 18.3, "500 eV": 11.2, "1000 eV": 6.97}, "its_peak": {"eV": 82, "Å²": 22.2}, "BEB_rate_coefficient_for_Maxwellian_electrons_m³_per_s": {"kT = 2 eV": 6e-16, "kT = 3 eV": 4.6e-15, "kT = 5 eV": 2.9e-14, "kT = 10 eV": 1.5e-13}, "agreement": "Its first level, at 8.37 eV, is 1% above ωB97M-V's vertical ionisation energy. Its peak is 19% above that on Hartree–Fock's levels, and its rate at kT = 3 eV is 37% above theirs."}, "in_ωB97M-V": {"dipole_moment_D": 4.61, "mean_polarisability_Å³": 19.3}, "atoms_in_ωB97X-D3(BJ)_Å": "Co 0.000 0.000 0.000; Cl 0.466 -1.842 -3.451; Si 1.008 -0.498 -1.992; Cl -0.358 1.178 -2.262; Cl 2.831 0.233 -2.612; C -1.537 0.300 1.064; O -2.449 0.534 1.685; C 1.321 1.166 0.708; O 2.170 1.830 1.043", "notes_on_the_results": {"doubts": ["The methods disagree on the spin of Co(SiCl3)(CO)2: the singlet is lower in r²SCAN-D4 and B2GP-PLYP-D3(BJ), by up to 0.83 eV. The relaxed Co(SiCl3)(CO)2 is taken as the triplet in every method.", "In ωB97M-V, Co(SiCl3)(CO)2⁺ at the neutral's structure is a mixture of spins (⟨S²⟩ is 1.27, against 0.75 for a pure doublet), and no energy is corrected for that."]}, "run_times": ["ωB97X-D3(BJ) relaxations of a neutral species, with its vibrations, and its single points in four functionals and with spin–orbit coupling, and its ions at that structure, its Hartree–Fock orbitals and its dipole in small fields, in PySCF (9 atoms): 3,745 s on 8 vCPUs (AMD EPYC).", "ωB97X-D3(BJ) single points of a neutral and its cation, with the neutral's Hartree–Fock orbitals and G0W0 levels, in PySCF (9 atoms): 409 s on 8 vCPUs (AMD EPYC)."]}